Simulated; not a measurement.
{"step": "MoO2F2* → MoOF2* + O*", "covered_by": "F*, 12 in the cell, or 10.7 a nm²", "face": "Mo(110)", "about": "Part of a network of reactions for the thermal atomic layer deposition of Mo on itself. The slab was cut from the crystal at rev-vdW-DF2's lattice (a = 3.149 Å), and is 6.7 Å thick, with its lowest 50% of atoms held. In rev-vdW-DF2's tests of this slab with Cl, CO and an adatom, a finer k-mesh than the energies' moved an energy of adsorption by up to 0.03 eV (1.5%), a wider cell (where the site was the same) by 0.02 eV (0.8%), and more held layers by 0.02 eV (0.9%), where the percentages are of those energies' mean size. ", "method": "Plane-wave PAW DFT in our DFT code. rev-vdW-DF2 made the structures and vibrations, from starts that learned potentials proposed, and r²SCAN+rVV10, optB88-vdW and RPBE are single points on those structures. optB88-vdW is close kin to rev-vdW-DF2, so their agreement shows little. RPBE has no dispersion, so it binds large fragments too weakly, to the slab and to each other. A star marks what is adsorbed. Energies are electronic, with no zero-point energy unless they say so. PET-MAD ran with D3 dispersion. The slab is Mo64, with its lowest 32 atoms held, in a cell of 1.12 nm² by 22.5 Å, with a dipole correction. Its k-mesh is 2×2 shifted for structures and 3×3 for energies, which are extrapolated from a Gaussian smearing of 0.2 eV. Each energy had a search for lower electronic states. rev-vdW-DF2's also tested for a magnet, and the other methods have spin only where it found one. In a bond or a structure the slab's atoms are marked (s) and the layer's (l), and z is from the slab's highest atom under the layer alone. Atoms count as bonded within 1.22 times the sum of their covalent radii plus 0.1 Å, and hollows of different stacking aren't told apart. Wavenumbers are with the slab held still, so by the reduced mass the stretch of a bond to one of its atoms is too low, by up to about half where that atom is much the lighter. The layer is held still too, so the stretch of a heavy atom's bond to one of its light atoms can be several times too low. The layer's copies are spectators, and whatever the equation names is added to them. Every structure has that same count, which stay whole on the slab but are arranged anew, and its energy is taken against the layer alone, as its own search arranged it, which needn't be the lowest way. What is added can squeeze the spectators into the rest of a small cell, which can cost more than on a wide face at this coverage. Only a metal atom that is added, bare or in a complex, may bond to spectators, and not if one of its ligands is their like. Any other bond to one counts as another species, and so as another step. Whether such a layer would form, or last at a process's temperature, isn't tested here. Each reactant and product is at its lowest found, in a cell of its own with the whole layer. But MoO2F2* was sought by landing the free molecule, so a lower form may lie behind a barrier. A path may pass through such a form, and the values still count from the given one.", "the_layer_alone_in_rev-vdW-DF2": {"copies_by_their_bonds": {"F to 3 Mo": 8, "F to 2 Mo": 4}}, "search": "The learned potential PET-MAD began 18 scans and 40 guesses with the bonds half made, tried tops in 64 further arrangements of the spectators, and refined the lowest. A further search put DFT's top on the clean face among the spectators. DFT tried only the lowest few paths, and a lower one may exist. Moves between sites, of the spectators too, are taken to be faster than the step.", "known_errors": ["Against 15 barriers of small molecules on Ru, Rh, Ir and NiAl, derived from measurements (three are those of functionals that match molecular beams, one of them RPBE), the mean absolute error was 0.41 eV (46% of the mean size) in rev-vdW-DF2, 0.50 (55%) in r²SCAN+rVV10, 0.35 (39%) in optB88-vdW and 0.16 (18%) in RPBE. On average rev-vdW-DF2 put the 7 from the gas 0.56 eV (77%) too low, the 5 splittings on the surface 0.29 eV (31%) too low and the 3 recombinations 0.28 eV (22%) too high. In rev-vdW-DF2, 29 differences between them of over 0.2 eV (0.87 on average) were 58% off, and 86% had the right sign. So rev-vdW-DF2 missed our pass mark (0.2 eV and 25%, with differences under 50% off and 85% right in sign). RPBE met it. Trends between faces are barely tested. No measured case had a halogen, a precursor or a large ligand, or was on Mo or a silicide.", "In all 26 whole reactions that were checked against tabulated enthalpies (of metal halides, carbonyls and RuO₄), all four methods put the way from the gaseous precursor to the film too far uphill, by a mean 1.6 to 1.9 eV a molecule (47% to 57% of the mean size). Their spread doesn't show this error, and how it's shared among the steps is unknown.", "That check is of clean faces. Among spectators only two values were checked, water's binding among O on Ru and CO's barrier to burning among O on Rh (with 0.44 of a layer, against the measured 0.5), and the mean absolute error was 0.18 eV (20% of the mean size) in rev-vdW-DF2, 0.33 (37%) in r²SCAN+rVV10, 0.18 (21%) in optB88-vdW and 0.27 (30%) in RPBE. These are too few for a pass.", "A lower arrangement may exist. A fragment that is no step's reactant has seldom had such a start.", "Of 161 random states and tops on covered faces, a search twice as long from another seed found one lower by over 0.1 eV for 29 (18%), by 1.12 eV at most, and only a higher one for 25. It found one for 1 of the 2 that had none.", "In 14 random cases with no spin in the narrower cells, VASP's r²SCAN+rVV10 gave the saddles' heights over their two ends within 0.008 eV of this program's on average (1.0% of their mean size), and 0.04 eV at worst."], "outcome": "On the lowest proposed path DFT couldn't converge this step's saddle, so the barrier is only an estimate, which may be too high or too low. The top is no stationary point: DFT relaxed it with its reacting coordinates held where PET-MAD's path was highest, and with springs on any other bond within the adsorbate that was about to part. ", "top_above_the_reactants_eV": {"clean": {"rev-vdW-DF2": 0.22, "r²SCAN+rVV10": 0.19, "optB88-vdW": 0.18, "RPBE": 0.19}}, "top_above_the_free_molecule_eV": {"clean": {"rev-vdW-DF2": -3.84, "r²SCAN+rVV10": -4.35, "optB88-vdW": -3.9, "RPBE": -2.32}}, "entrance": "PET-MAD pressed the molecule through the layer onto the slab and lifted it off in several ways, and DFT relaxed only the highest point of the lowest one or two, with the height of its centre held and springs that keep its bonds from stretching far, which can raise it. A point whose layer then moved by over 0.8 Å is passed over, so the easiest way in may be lower. It lay 3.2 Å from the slab, and at -0.17 eV against the free molecule in rev-vdW-DF2. So no clear barrier over the gas was seen, but the potential may hide one further in. The layer moved by up to 0.8 Å in that relaxation, so a point further in may lie higher.", "in_rev-vdW-DF2": {"apart": {"MoO2F2*": "Mo to 4 Mo; O to 3 Mo (×2)", "O*": "O to 3 Mo"}, "at_the_top": {"bonds_to_the_slab_Å": {"Mo1–Mo(s)": [2.42, 3.13, 3.14, 3.29], "O4–Mo(s)": [2.15, 2.2], "O5–Mo(s)": [2.01, 2.05, 2.06]}, "own_bonds_Å": {"Mo1–F2": 1.86, "Mo1–F3": 1.86, "Mo1–O4": 1.85}, "bader_charge_e": -1.52, "bader_charges_e": {"Mo1": 1.68, "F2": -0.58, "F3": -0.58, "O4": -1.0, "O5": -1.03}, "work_function_eV": {"the_layer_alone": 5.59, "with_it": 6.07}, "wavenumbers_cm-1": "23 89 105 126 140 176 224 273 364 381 410 546 634 653 671", "to_the_nearest_spectators_Å": ["O5–F(l) 2.58", "O4–F(l) 2.69", "O5–F(l) 2.77"], "structure_Å": "Mo1 0.00 0.00 2.11; F2 1.28 -1.08 2.91; F3 0.14 1.61 3.03; O4 -1.72 -0.54 1.67; O5 -0.05 -2.78 1.10; Mo(s) 0.66 0.58 -0.15; Mo(s) 1.49 -2.01 -0.02; Mo(s) -2.19 0.69 -0.04; Mo(s) -1.32 -1.79 -0.10; Mo(s) -0.42 -4.41 -0.08; F(l) 2.47 -3.13 1.53; F(l) -4.41 -0.71 1.59; F(l) 0.76 -5.41 1.35"}}, "doubts": ["Some of these results are doubtful; see the notes after them."], "notes_on_the_results": {"doubts": ["On PET-MAD 37 of 112 starts of MoO2F2* on the clean face broke up, so it may split as it lands. Its state is only the lowest that stayed whole.", "Another path has a saddle in rev-vdW-DF2, at +0.75 eV from this top."]}, "run_times": ["a search for a fragment's layers with the learned potential PET-MAD (90 atoms): 5,253 s on 16 vCPUs (AMD EPYC).", "anneals by molecular dynamics, and relaxations with a learned potential, and not DFT (76 atoms): 202 s on one shared H100.", "relaxations with a learned potential, and not DFT (76 atoms): 2 s on one shared H100.", "rev-vdW-DF2 relaxation of a slab in our DFT code, 5 runs (76 atoms): 44 to 72 s each on 16 vCPUs (AMD EPYC).", "rev-vdW-DF2 single point on a slab in our DFT code, with a search for lower electronic states, 3 runs (76 to 81 atoms): 23 to 573 s each on 16 vCPUs (AMD EPYC, Intel Xeon).", "a search for a fragment's poses with the learned potential PET-MAD (69 atoms): 888 s on 16 vCPUs (AMD EPYC).", "a search for a step's saddles with the learned potential PET-MAD, 3 runs (69 to 81 atoms): 551 to 1,172 s each on 16 vCPUs (AMD EPYC, Intel Xeon).", "a search for a fragment's poses among spectators with the learned potential PET-MAD (81 atoms): 566 s on 16 vCPUs (AMD EPYC).", "rev-vdW-DF2 search for a saddle and its ends in our DFT code, with the learned potential PET-MAD choosing the steps, 3 runs (81 atoms): 405 to 2,614 s each on 16 vCPUs (AMD EPYC, Intel Xeon).", "r²SCAN+rVV10 single point on a slab in our DFT code, with a search for lower electronic states, 2 runs (76 to 81 atoms): 129 to 183 s each on 16 vCPUs (AMD EPYC, Intel Xeon).", "optB88-vdW single point on a slab in our DFT code, with a search for lower electronic states, 2 runs (76 to 81 atoms): 45 to 88 s each on 16 vCPUs (AMD EPYC, Intel Xeon).", "RPBE single point on a slab in our DFT code, with a search for lower electronic states, 2 runs (76 to 81 atoms): 31 to 69 s each on 16 vCPUs (AMD EPYC, Intel Xeon).", "rev-vdW-DF2 force constants of an adsorbate by finite differences in our DFT code (81 atoms): 437 s on 16 vCPUs (AMD EPYC)."]}